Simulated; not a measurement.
{"property": "core-level binding energies and their shifts (XPS)", "surface": "bare Ni(111)", "species": "The face's own top atoms, with nothing added.", "structure_from": "r²SCAN+rVV10 in our DFT code relaxed it.", "series": ["Core levels of the close-packed faces of bare metals, changing the metal"], "slab": "The slab was cut from the bulk crystal, with 4 atomic layers. The lowest 2 are held at the bulk's places. Here its cell has 64 Ni in all, on 0.83 nm².", "definition": "A binding energy is the energy that takes one electron out of that atom's core shell, with the other electrons relaxed and the nuclei held, as in the main line of an X-ray photoelectron spectrum (XPS). It counts from the Fermi level. For a shift from a gas, the clean face's work function is added. A shift is this line less the other, so that a positive one is a higher binding energy. Its initial-state part is the change in the depth of the shell's Kohn–Sham level without a hole, and its final-state part is the rest, which is negative where the hole is better screened. Satellites, multiplets and vibrations are left out.", "method": "Plane-wave PAW DFT in VASP 6.6.1, in r²SCAN, RPBE and PBEsol, all on that one structure, with a cutoff of 450 eV, real-space projectors, Gaussian smearing of 0.15 eV, a shifted 3×3 mesh, and the Coulomb kernel cut off across the vacuum. The PAW file is Ni. Each energy is the difference of two self-consistent total energies, with and without the hole (ΔSCF). The hole is spherical and has no spin, and the rest of the core is frozen. The runs are spin-polarised, with a free moment. The electron goes to the Fermi level. Our own classical correction, for a charge and its mirror image with the calculated dipole, takes out the repulsion of the hole's periodic images. Charges are Bader's, from critic2, and count the hole's own. They're only a rough guide to a shift, since a hole makes its atom's basin swell, and the border between two atoms of one element moves easily. A bond here is a distance within about 0.4 Å of the sum of two covalent radii.", "scale": "The calculation gives only differences, so each functional is made to match one measured line of each element, which no shift depends on: Ni 2p3/2 at 852.8 eV from the Fermi level in NiAl (as given by Hsu et al., 1988).", "known_errors": "Our lab check was on faces of metals, clean and with atoms or small molecules. r²SCAN missed 19 measured shifts of the substrate's own top atoms by 0.07 eV on average, or 20% of their mean size (RPBE by 0.06 eV and PBEsol by 0.06 eV), and by 0.1 at most, and had the right sign in 15 of the 15 of 0.2 eV or more. It missed 34 binding energies by 0.20 eV on average, or 0.05% (RPBE by 0.26 eV and PBEsol by 0.27 eV), and by 0.7 at most. In a change of those from one species or surface to another it missed by 0.29 eV, or 23% of the changes' mean size. That met our own marks. The scale of Ni is set in a metallic crystal, and carries over to other materials less well. On such scales r²SCAN's binding energies of gases were off from measurements by -0.1 to +0.1 eV for Sn, -1.2 to -0.3 eV for Ti, -1.1 to -0.3 eV for Cr, +0.3 to +0.4 eV for Fe and +0.2 to +0.9 eV for Co (at most 0.3%), and no other element was tested. A distance between such a line and another element's has that error too, and shifts between like compounds should be surer. On the molecules by which we chose the PAW files, r²SCAN's shifts differed on average from those of all-electron PySCF, whose whole core relaxes, by 0.08 eV for Ni (8%; 3 molecules; 0.23 eV in the final-state part alone). In tests on Al, Cu or Ru, a line moved by 0.02 eV on average and 0.07 at most with the holes twice as far apart, at the same coverage (6 holes, in PBEsol); by 0.01 eV on average and 0.02 at most with a finer k-mesh (6 holes, in PBEsol); by 0.04 eV on average and 0.14 at most with a cutoff of 600 eV and exact projectors (6 holes, in r²SCAN). At the top of a tall species the holes' distance moved one by 0.11 eV. No thicker slab of a metal was tested. A line also depends on its structure: bonds 0.02 Å shorter moved one molecule's Hf 4f by 0.22 eV.", "substrate": {"about": "Its own lines are of a hole in a supercell of 27 atoms of the bulk crystal, at the slab's calculated lattice. The scales' crystals have lattices of their own, so even a pure metal's line can differ a little from the one that sets its scale.", "binding_energy_eV": {"Ni 2p3/2": {"r²SCAN": 852.14, "RPBE": 852.08, "PBEsol": 852.1}}, "clean_face's_work_function_eV": {"r²SCAN": 4.94, "RPBE": 4.91, "PBEsol": 5.32}}, "lines": [{"line": "Ni 2p3/2", "atom": "Ni1", "which_is": "Ni bonded to 9 Ni", "atoms_like_it_with_itself": 16, "bond_lengths_ang": {"Ni": "2.44 to 2.45"}, "height_over_the_clean_face's_outermost_heavy_atom_ang": 0.0, "doubt": "The atom has a moment, so its measured line is split by the hole's spin, and this is only about the mean of those parts.", "binding_energy_eV": {"r²SCAN": 851.83, "RPBE": 851.73, "PBEsol": 851.74}, "shifts": [{"from": "the substrate's own line", "eV": {"r²SCAN": -0.31, "RPBE": -0.34, "PBEsol": -0.36}, "initial-state_part_in_r²SCAN_eV": -0.25, "final-state_part_in_r²SCAN_eV": -0.06}], "in_r²SCAN": {"bader_charge_without_and_with_the_hole_e": [-0.03, 0.12], "moment_without_and_with_the_hole_muB": [0.79, -0.04], "correction_for_the_hole's_images_already_included_eV": 0.0}}, {"line": "Ni 2p3/2", "atom": "Ni2", "which_is": "Ni bonded to 12 Ni", "atoms_like_it_with_itself": 16, "bond_lengths_ang": {"Ni": "2.44 to 2.45"}, "height_over_the_clean_face's_outermost_heavy_atom_ang": -2.0, "doubt": "The atom has a moment, so its measured line is split by the hole's spin, and this is only about the mean of those parts.", "binding_energy_eV": {"r²SCAN": 852.06, "RPBE": 852.02, "PBEsol": 852.06}, "shifts": [{"from": "the substrate's own line", "eV": {"r²SCAN": -0.09, "RPBE": -0.05, "PBEsol": -0.05}, "initial-state_part_in_r²SCAN_eV": 0.05, "final-state_part_in_r²SCAN_eV": -0.14}], "in_r²SCAN": {"bader_charge_without_and_with_the_hole_e": [0.03, 0.19], "moment_without_and_with_the_hole_muB": [0.76, -0.06], "correction_for_the_hole's_images_already_included_eV": 0.0}}], "agreement_of_the_functionals": {"shifts_whose_sign_they_agree_on": 1, "shifts_whose_sign_they_disagree_on": 0, "other_shifts_within_0.1_eV_of_zero_in_one_or_more": 1, "their_mean_span": "0.05 eV, or 23% of the shifts' mean size"}, "structure": {"about": "In Å, with z along the outward normal. The atoms with lines are numbered, and the slab's nearest atoms follow.", "cell_ang": [[9.801, 0.0, 0.0], [-4.901, 8.488, 0.0], [0.0, 0.0, 16.0]], "atoms": ["Ni1 0.00 0.00 0.00", "Ni2 3.68 0.71 -1.98", "Ni 3.67 -0.71 -3.98", "Ni 4.90 1.42 -3.98", "Ni -1.23 0.71 -1.98", "Ni 0.00 -1.42 -1.98", "Ni 1.22 0.71 -1.98", "Ni 4.90 0.00 0.00", "Ni 3.68 2.12 0.00", "Ni 2.45 0.00 0.00", "Ni 2.45 1.42 -3.98", "Ni 2.45 2.83 -1.98", "Ni 4.90 -1.42 -1.98", "Ni 6.13 0.71 -1.98", "Ni 4.90 2.83 -1.98", "Ni 2.45 -1.42 -1.98", "Ni -2.45 0.00 0.00", "Ni -1.22 -2.12 0.00", "Ni -1.22 2.12 0.00", "Ni 1.23 -2.12 0.00", "Ni 1.23 2.12 0.00", "Ni 3.67 3.54 -3.98", "Ni 6.12 -0.71 -3.98", "Ni 1.22 -0.71 -3.98", "Ni -2.45 -1.42 -1.98", "Ni 0.00 2.83 -1.98"]}, "run_times": ["the ground state of a slab in VASP, in PBEsol and then RPBE and then r²SCAN (64 atoms): 4,457 s on 16 vCPUs (AMD EPYC).", "a core hole of a slab in VASP, in PBEsol and then RPBE and then r²SCAN, 2 runs (64 atoms): 3,167 to 5,698 s each on 16 vCPUs (AMD EPYC).", "the ground state of a crystal in VASP, in PBEsol and then RPBE and then r²SCAN (27 atoms): 3,380 s on 16 vCPUs (AMD EPYC).", "a core hole of a crystal in VASP, in PBEsol and then RPBE and then r²SCAN (27 atoms): 4,279 s on 16 vCPUs (AMD EPYC)."]}